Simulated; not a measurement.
{"formula": "Na3OCl", "space_group": "Pm-3m", "property": "point defect", "of": {"defect": "Cl on O's site"}, "method": {"name": "HSE06 supercell at one k-point, with the atoms held where r²SCAN left them after a search in PBEsol, and corrected for its size", "program": "VASP 6.6.1, with our DFT code for the band gap and the permittivities, and pydefect 0.10.1 for the correction"}, "notes": ["Charges from +1 to −1 were calculated, in a supercell of 50 atoms whose images lie 10.0 Å apart. There, at one mean-value k-point, away from Γ, VASP relaxed ten defect structures with PBEsol, and then, with r²SCAN, the best at each charge that the defect held. A relaxation stops, often at its first step in the second functional, once it is predicted to gain under 4 meV more in the first or 8 meV in the second, and that gain is counted. One that runs out of steps may have up to 50 meV left. The size correction (after Kumagai and Oba) uses a static permittivity of 14.5.", "Only the nearest neighbours are listed, so longer bonds may be left out.", "The remaining notes are on the crystal's structure and ground state.", "The gap in r²SCAN is typically 20 to 30% too narrow, by our tests."], "caution": "Some of these results are doubtful; see the notes after them.", "values": {"host_band_gap_eV": 3.58, "stable_charges": [1, 0], "transition_levels": [{"charges": "+1/0", "above_valence_band_eV": 3.56, "below_conduction_band_eV": 0.03, "kind": "shallow donor"}]}, "structure": {"cell": {"a": 4.466}, "sites": [["Na", "3c", 0, 0.5, 0.5], ["O", "1b", 0.5, 0.5, 0.5], ["Cl", "1a", 0, 0, 0]], "relaxed_in": "r²SCAN", "starting_structure": "a measured one from the Crystallography Open Database"}, "ground_state": {"method": "r²SCAN", "program": "our DFT code", "energy_above_hull_meV_per_atom": 7, "magnetic_order": "none"}, "notes_on_the_results": {"notes": ["VASP then ran HSE06 on four of the defect's structures and on the perfect cell, with the atoms held. Those are the states that were stable in r²SCAN or might become so, and the hybrid hasn't tested any other charge. The valence-band top is the perfect cell's highest level, moved by r²SCAN's step from its k-point to the true top, and the gap of 3.6 eV is HSE06's by our DFT code.", "As the Fermi level rises through the gap, the defect's charge goes from +1 to 0. (+1/0) is shallow: no deeper state of its electron was found, and a hydrogen-like model with a calculated band mass of 0.39 free-electron masses binds it by roughly 0.025 eV. No negative state was found to be stable in the gap (though the crossing (+1/−1) lies only 0.18 eV inside the conduction band).", "Counting from the valence-band top, the study from r²SCAN's energies, in the same gap, has (+1/0) shallow, about 0.025 eV from the conduction-band bottom by a hydrogen-like model.", "At a charge of +1, it has 6 Na at 2.49 Å, where O had 6 Na at 2.23 Å.", "At a charge of −1 the extra electrons spread widely from each of the search's usual starting structures that settled in PBEsol, whose conduction band lies too low. So three distorted starting structures were relaxed again at a k-point where that band lies 0.96 eV higher. The lowest structure that kept those electrons localised was relaxed in r²SCAN at the usual k-point, and kept them there too.", "These further numbers aren't settled. Another state at a charge of 0 isn't counted, since some of the charge is in a band. If it is counted, then by HSE06's own states, at +1, 0 and −1, (+1/0) lies 0.31 eV inside the conduction band. The energy of so spread an electron depends on the cell. At its one k-point, the perfect crystal's lowest empty level lies 0.66 eV above the conduction-band bottom, and the electron gains up to 0.15 eV by exchange with itself.", "A shallow level's depth isn't the hybrid's own, since the model takes its mass and permittivity from the study in r²SCAN. HSE06 often makes so wide a gap too narrow, by a few tenths of an eV or, in the widest, by over 2 eV, so levels may lie further from one edge or both than is given, and one just inside the true gap may be missed.", "Another form of this crystal is 3 meV per atom lower, so this one may be unstable to a distortion that this supercell can't hold."], "on_the_method": {"known_error": "This sort of defect wasn't checked systematically, but donors' levels deeper than 0.1 eV were 0.3 eV from measured ones on average, and anion vacancies' 0.5 eV."}}, "run_times": {"this_property": ["Our DFT code, r²SCAN single point, 2 runs (5 atoms): 3 s (500 k-points) and 4 s (5×5×5 k-mesh) on 4 vCPUs (Intel Xeon).", "Our DFT code, HSE06 single point with band energies (5 atoms, 5×5×5 k-mesh, bands at 2 k-points): 6 s on 16 vCPUs (AMD EPYC).", "Our DFT code, r²SCAN single point with band energies (5 atoms, 256 k-points, bands at 4 k-points): 5 s on 4 vCPUs (Intel Xeon).", "Our DFT code, r²SCAN DFPT Γ-point phonons, permittivity and Born charges with their ground state (5 atoms, 256 k-points, further k-points of its own for the field's response): 31 s on 4 vCPUs (AMD EPYC).", "pydefect, finite-size charge corrections, 12 runs: 2 to 3 s each on 4 vCPUs, summing to 28 s.", "Its runs, timed or not, include those on the perfect crystal, and the semilocal search for the defect's structures."]}}